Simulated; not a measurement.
{"material": "amorphous SiO₂/largely crystalline HfO₂ with an oxide layer of 75% Yb and 25% Ba", "family": "dipole layers between amorphous silica and largely crystalline hafnia", "design": {"dopant": "Ba", "codopant": "Yb", "share": 75}, "added_cations_1e14_per_cm2": {"Ba": 1.81, "Yb": 5.44}, "method": "Learned potentials made this structure. NEP89 quenched the two films, and PET-MAD relaxed them, and then, with every mass set to 25 u, melted the middle of the stack at 5000 K, held it at 3200 K for 4.5 ps, cooled it to 1400 K in 9 ps and then to 100 K, and relaxed it. r²SCAN in VASP at 420 eV (PAW, Γ point, dipole correction) then relaxed it for up to 12 steps, towards 0.12 eV/Å. Atoms tagged 0 stayed where the potentials put them, and those tagged 2 moved as one body. A threshold shift is the vacuum step of a blank, which is the same stack with a layer of HfO₂, less this stack's. The learned potential is poor for open 4f shells, so it melted Lu in place of Yb, and only the DFT relaxation tells the two apart. There Yb is trivalent, with its 4f electrons held in the core, so their levels are left out of the gap. Our DFT code has no PAW file of Eu, Gd or Yb with 4f in the core, so VASP calculated these cells. The undoped ones are our DFT code's.", "check_against_measurements": "This method missed its check: for six elements, differences between mean shifts were 0.32 V off, where 0.25 was allowed and predicting no change gives 0.44. That supports a large change's direction, and not its size. The other quantities are unchecked. No measured shift was compared for Ba. No measured shift was compared for Yb.", "limits": "There is no silicon channel, gate metal or fixed charge, and the layer was put at the interface by hand. The potentials have no explicit long-range electrostatics. PET-MAD's energies favour large dipoles more than r²SCAN's do, so it probably exaggerates differences between layers. The slab's free faces can set its gap. The melt's height is fixed by an assumed volume for each oxide, which the added thickness mostly repeats.", "note": "This is one small glass. Its step scatters from glass to glass by 0.6 to 1.2 V, depending on the layer, so only the mean of many is a prediction. A state's shares are of its weight inside VASP's PAW spheres, and another division would give other shares.", "zero_of_the_shifts": "The blank only adds HfO₂ to HfO₂, which should shift nothing, yet its vacuum step lies 0.26 ± 0.05 V from that of the stack with no layer, for an unknown cause. So the zero of these shifts is unsure by about that much, and those from the blank were mostly more negative than the measured ones.", "threshold_shift_of_all_cells_V": {"mean": -0.688, "standard_error": 0.084, "cells": 128, "mean_from_the_stack_with_no_layer": -0.423}, "r2SCAN": {"vacuum_step_hafnia_less_silica_eV": -1.544, "slab_gap_eV": 4.111, "highest_filled_state_shares": {"O": 0.85, "Si": 0.0, "Hf": 0.03, "Ba": 0.0, "Yb": 0.13}, "lowest_empty_state_shares": {"O": 0.15, "Si": 0.0, "Hf": 0.85, "Ba": 0.0, "Yb": 0.0}, "threshold_shift_V": 0.205, "largest_force_left_eV_per_angstrom": 0.097, "dopants": {"Ba": {"effective_coordination_number": 5.45, "oxygen_bond_angstrom": 2.758, "share_of_its_oxygens_on_Si": 0.5, "share_of_its_oxygens_on_Hf": 0.58}, "Yb": {"effective_coordination_number": 5.32, "oxygen_bond_angstrom": 2.19, "share_of_its_oxygens_on_Si": 0.35, "share_of_its_oxygens_on_Hf": 0.65}}, "Si_O_Si_bridges": 43, "oxygens_on_one_Si": 10, "O_O_bonds": 0}, "structure_from_the_learned_potentials": {"cell_angstrom": [10.5, 10.5, 30.0], "elements": "O Si O O O O Si O O O Si O O O Si O O Si O Si O Si O O O Si O Si Si O Si Si O O O O Si O O O O O Si O O O O O Si Si Si Si O O O O O O O O Si O O Si Si Si O O Si O Si O Hf O O O Hf Hf Hf O O O Hf Hf O O O Hf Hf O O Hf O O O O Hf O O Hf Hf Hf O O O O O O Hf O Hf O O O O O Hf O Hf Hf O Hf O Hf O O O O O O Hf O Hf O O O O O Hf Hf O O O O Ba Yb O O O O O O O Yb Yb Yb O O O Yb Ba O Yb", "tags": "1010111101100101101110101000101111011100001000010010101001000001011011002222222111221221121211111221122211222111212121212121212122112212121112111111111111111111111", "positions_angstrom": [[5.678, 2.596, 17.055], [9.276, 6.598, 9.133], [10.287, 3.903, 12.291], [2.996, 5.014, 5.416], [6.895, 1.158, 12.04], [9.958, 1.176, 12.868], [10.48, 7.641, 13.298], [8.212, 9.769, 13.276], [1.563, 6.036, 7.147], [9.359, 6.428, 13.074], [0.469, 2.379, 12.337], [9.256, 2.443, 7.701], [2.486, 1.594, 9.141], [3.698, 0.665, 11.706], [8.118, 1.306, 7.59], [8.69, 10.394, 10.786], [3.632, 7.965, 14.018], [5.619, 5.34, 8.687], [3.558, 1.008, 14.488], [4.268, 9.986, 10.706], [1.919, 2.361, 13.085], [3.418, 9.474, 7.67], [3.268, 5.279, 13.771], [8.483, 7.932, 8.615], [2.075, 6.816, 15.645], [4.455, 5.193, 6.119], [5.246, 6.572, 5.757], [1.819, 4.564, 6.484], [3.473, 1.66, 13.035], [4.248, 5.209, 7.777], [0.66, 7.484, 16.205], [1.688, 2.776, 9.911], [8.772, 9.658, 17.261], [1.411, 6.954, 13.029], [0.328, 7.123, 9.08], [7.799, 4.495, 12.616], [9.39, 10.247, 12.27], [2.622, 3.779, 10.726], [0.644, 3.569, 8.988], [4.739, 2.2, 7.833], [10.146, 8.079, 6.706], [4.772, 8.794, 7.094], [9.183, 5.104, 12.036], [6.522, 4.073, 8.168], [7.016, 1.912, 6.556], [3.622, 9.763, 9.273], [6.17, 6.789, 8.215], [5.885, 10.111, 10.394], [5.922, 2.996, 7.077], [5.887, 7.631, 6.842], [7.209, 0.535, 10.459], [8.675, 8.676, 7.189], [6.025, 9.492, 16.983], [8.685, 10.321, 7.238], [0.697, 1.883, 10.842], [0.257, 4.085, 6.381], [2.465, 3.141, 7.005], [10.373, 8.953, 12.334], [2.119, 8.528, 7.523], [7.323, 1.287, 9.004], [10.026, 3.853, 7.834], [3.101, 0.407, 6.937], [5.366, 3.873, 5.817], [4.733, 8.126, 12.813], [0.922, 7.451, 7.586], [6.78, 10.498, 13.304], [4.635, 2.855, 12.908], [9.201, 5.213, 8.234], [2.608, 6.669, 14.106], [5.339, 5.22, 10.243], [3.167, 1.871, 7.685], [7.318, 8.254, 6.352], [9.656, 2.477, 23.054], [8.301, 9.481, 24.515], [3.05, 5.977, 24.524], [8.301, 5.976, 24.516], [9.669, 5.976, 23.047], [6.999, 4.224, 24.154], [9.668, 9.478, 23.046], [9.379, 5.918, 20.851], [4.173, 2.493, 20.918], [4.096, 0.842, 18.849], [1.754, 7.726, 24.154], [7.006, 7.727, 24.146], [9.456, 9.396, 20.791], [8.242, 0.741, 22.564], [5.851, 2.479, 24.582], [0.218, 2.66, 18.974], [7.891, 7.763, 20.524], [2.992, 4.219, 22.573], [6.945, 9.609, 20.741], [1.746, 0.729, 24.162], [6.707, 6.052, 17.197], [6.636, 4.121, 18.889], [3.743, 6.01, 20.793], [9.2, 4.142, 18.71], [7.04, 4.069, 16.823], [0.598, 2.477, 24.584], [5.521, 4.224, 22.77], [5.455, 2.454, 19.178], [2.872, 4.118, 20.418], [4.416, 5.977, 23.052], [0.273, 4.224, 22.771], [5.861, 5.982, 24.574], [4.056, 4.085, 18.825], [9.398, 2.568, 20.919], [3.005, 7.729, 22.57], [5.52, 0.731, 22.77], [4.404, 2.478, 23.061], [6.861, 2.446, 20.734], [2.876, 0.743, 20.453], [1.024, 7.403, 19.612], [5.862, 9.475, 24.576], [6.547, 7.831, 18.999], [5.531, 7.728, 22.758], [1.659, 2.336, 20.387], [6.999, 0.73, 24.153], [6.269, 4.566, 14.972], [4.416, 9.479, 23.054], [10.337, 9.344, 18.804], [3.042, 2.48, 24.542], [2.792, 7.907, 20.338], [8.243, 4.218, 22.565], [7.976, 4.194, 20.481], [0.609, 5.98, 24.578], [9.027, 7.649, 18.788], [3.05, 9.48, 24.526], [4.046, 9.515, 20.948], [0.272, 0.731, 22.771], [2.991, 0.741, 22.575], [7.482, 8.042, 17.085], [6.6, 0.895, 14.599], [1.748, 4.224, 24.16], [8.293, 2.479, 24.533], [1.252, 4.616, 19.36], [0.283, 7.728, 22.761], [8.101, 2.743, 15.784], [8.256, 7.729, 22.56], [8.16, 0.791, 20.449], [10.305, 5.953, 18.967], [9.736, 0.83, 19.021], [0.608, 9.474, 24.577], [7.519, 7.752, 15.179], [6.821, 5.952, 20.7], [3.444, 9.7, 16.237], [6.846, 2.911, 13.826], [5.639, 9.395, 13.234], [4.002, 8.562, 11.452], [0.991, 8.757, 17.143], [1.28, 2.375, 17.434], [10.418, 8.047, 14.855], [9.036, 5.932, 10.633], [3.955, 7.867, 18.778], [7.384, 0.757, 16.675], [5.4, 6.026, 19.067], [4.109, 4.663, 11.817], [5.51, 6.74, 12.69], [6.87, 0.904, 18.787], [10.378, 6.301, 16.95], [5.464, 9.606, 19.182], [3.097, 3.379, 16.068], [1.677, 9.83, 19.76], [7.098, 6.235, 13.943]]}, "structure_after_r2SCAN": {"cell_angstrom": [10.5, 10.5, 30.0], "elements": "O Si O O O O Si O O O Si O O O Si O O Si O Si O Si O O O Si O Si Si O Si Si O O O O Si O O O O O Si O O O O O Si Si Si Si O O O O O O O O Si O O Si Si Si O O Si O Si O Hf O O O Hf Hf Hf O O O Hf Hf O O O Hf Hf O O Hf O O O O Hf O O Hf Hf Hf O O O O O O Hf O Hf O O O O O Hf O Hf Hf O Hf O Hf O O O O O O Hf O Hf O O O O O Hf Hf O O O O Ba Yb O O O O O O O Yb Yb Yb O O O Yb Ba O Yb", "tags": "1010111101100101101110101000101111011100001000010010101001000001011011002222222111221221121211111221122211222111212121212121212122112212121112111111111111111111111", "positions_angstrom": [[5.357, 2.954, 16.913], [9.276, 6.598, 9.133], [10.279, 3.953, 12.286], [2.996, 5.014, 5.416], [6.849, 1.239, 11.997], [9.954, 1.228, 12.854], [10.442, 7.744, 13.194], [8.173, 9.848, 13.219], [1.563, 6.036, 7.147], [9.356, 6.497, 13.009], [0.457, 2.431, 12.326], [9.256, 2.443, 7.701], [2.486, 1.594, 9.141], [3.704, 0.806, 11.65], [8.118, 1.306, 7.59], [8.666, 10.471, 10.752], [3.583, 8.056, 14.075], [5.619, 5.34, 8.687], [3.525, 1.074, 14.424], [4.232, 10.061, 10.706], [1.903, 2.459, 13.078], [3.418, 9.474, 7.67], [3.141, 5.374, 13.873], [8.483, 7.932, 8.615], [1.866, 7.053, 15.652], [4.455, 5.193, 6.119], [5.246, 6.572, 5.757], [1.819, 4.564, 6.484], [3.462, 1.766, 12.992], [4.248, 5.209, 7.777], [0.394, 7.708, 16.121], [1.706, 2.796, 9.907], [8.412, 9.901, 17.112], [1.394, 7.077, 13.004], [0.328, 7.123, 9.08], [7.778, 4.553, 12.595], [9.363, 10.323, 12.226], [2.638, 3.815, 10.707], [0.644, 3.569, 8.988], [4.739, 2.2, 7.833], [10.146, 8.079, 6.706], [4.772, 8.794, 7.094], [9.169, 5.135, 12.02], [6.522, 4.073, 8.168], [7.016, 1.912, 6.556], [3.622, 9.763, 9.273], [6.17, 6.789, 8.215], [5.859, 10.121, 10.41], [5.922, 2.996, 7.077], [5.887, 7.631, 6.842], [7.169, 0.572, 10.458], [8.675, 8.676, 7.189], [5.686, 9.774, 16.832], [8.685, 10.321, 7.238], [0.711, 1.916, 10.843], [0.257, 4.085, 6.381], [2.465, 3.141, 7.005], [10.335, 9.022, 12.202], [2.119, 8.528, 7.523], [7.323, 1.287, 9.004], [10.026, 3.853, 7.834], [3.101, 0.407, 6.937], [5.366, 3.873, 5.817], [4.643, 8.236, 12.836], [0.922, 7.451, 7.586], [6.746, 10.59, 13.268], [4.589, 2.994, 12.907], [9.201, 5.213, 8.234], [2.513, 6.795, 14.163], [5.32, 5.231, 10.243], [3.167, 1.871, 7.685], [7.318, 8.254, 6.352], [9.122, 2.825, 22.857], [7.767, 9.829, 24.318], [2.516, 6.325, 24.328], [7.767, 6.325, 24.319], [9.135, 6.324, 22.851], [6.466, 4.572, 23.957], [9.135, 9.826, 22.849], [8.871, 6.243, 20.674], [3.674, 2.826, 20.731], [3.628, 1.176, 18.65], [1.22, 8.075, 23.958], [6.472, 8.076, 23.949], [8.977, 9.73, 20.596], [7.708, 1.089, 22.367], [5.317, 2.827, 24.386], [-0.289, 2.993, 18.761], [7.408, 8.077, 20.343], [2.459, 4.568, 22.376], [6.483, 9.933, 20.575], [1.212, 1.077, 23.965], [6.265, 6.35, 17.092], [6.111, 4.47, 18.786], [3.232, 6.337, 20.593], [8.64, 4.494, 18.464], [6.783, 4.388, 16.796], [0.065, 2.825, 24.387], [4.988, 4.573, 22.573], [4.986, 2.781, 19.004], [2.372, 4.431, 20.221], [3.883, 6.326, 22.855], [-0.261, 4.573, 22.574], [5.327, 6.33, 24.377], [3.545, 4.383, 18.633], [8.893, 2.924, 20.724], [2.471, 8.077, 22.373], [4.986, 1.079, 22.573], [3.87, 2.827, 22.864], [6.366, 2.773, 20.563], [2.399, 1.074, 20.252], [0.533, 7.718, 19.482], [5.328, 9.824, 24.379], [6.079, 8.143, 18.846], [4.998, 8.077, 22.561], [1.178, 2.635, 20.135], [6.465, 1.078, 23.956], [6.246, 4.832, 14.862], [3.882, 9.827, 22.857], [9.881, 9.646, 18.64], [2.508, 2.828, 24.346], [2.311, 8.253, 20.15], [7.709, 4.566, 22.369], [7.464, 4.533, 20.318], [0.075, 6.329, 24.382], [8.562, 7.934, 18.613], [2.516, 9.828, 24.329], [3.562, 9.858, 20.76], [-0.261, 1.08, 22.574], [2.458, 1.089, 22.378], [7.08, 8.303, 16.948], [6.573, 1.035, 14.527], [1.214, 4.572, 23.964], [7.759, 2.827, 24.336], [0.707, 4.91, 19.25], [-0.251, 8.076, 22.564], [7.84, 2.973, 15.833], [7.722, 8.078, 22.364], [7.68, 1.121, 20.274], [9.836, 6.274, 18.822], [9.23, 1.165, 18.824], [0.075, 9.823, 24.38], [7.332, 7.901, 15.09], [6.322, 6.291, 20.547], [3.122, 9.811, 16.145], [6.742, 3.078, 13.84], [5.613, 9.469, 13.206], [3.862, 8.695, 11.514], [0.616, 9.003, 17.056], [0.764, 2.728, 17.236], [10.279, 8.247, 14.709], [9.007, 5.95, 10.618], [3.483, 8.216, 18.602], [7.116, 1.033, 16.632], [4.91, 6.356, 18.894], [4.048, 4.812, 11.841], [5.362, 6.82, 12.624], [6.387, 1.212, 18.66], [10.052, 6.539, 16.818], [5.022, 9.932, 19.022], [2.796, 3.463, 15.933], [1.209, 10.15, 19.585], [7.069, 6.416, 13.778]]}, "run_times": ["melt and quench of 2 cells with the learned potential PET-MAD, 64 runs (163 atoms): 3,443 to 9,035 s each on 4 vCPUs (AMD EPYC, Intel Xeon).", "r²SCAN relaxation in VASP, 128 runs (163 atoms): 1,469 to 5,126 s each on 16 vCPUs (AMD EPYC, Intel Xeon).", "HSE06 single point in VASP, 4 runs (163 atoms): 1,320 to 2,649 s each on 16 vCPUs (AMD EPYC, Intel Xeon)."]}